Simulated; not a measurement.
{"formula": "CaMgCu4", "space_group": "F-43m", "property": "optical response and colour of a metal", "method": {"name": "r²SCAN", "program": "dft", "known_error": "In our tests on 21 metals, its reflectance near 633 nm missed the measured one by 4 percentage points in the median, but by 19 to 28 in copper, TiN and AuAl₂, and in an earlier test by 38 in VN."}, "notes": ["The spectrum is that of independent particles, without local fields or spin–orbit coupling. The free electrons' damping isn't calculated, but taken as 0.1 eV. The transitions between bands are smeared by 0.1 eV, and their lifetimes, which would smooth peaks and dips, are left out.", "A reflectance is a flat surface's at normal incidence, and the colour is that of its mirror reflection in daylight. They and ε are means over polarisations. The film is free-standing and has that mean ε, and the sunlight is AM1.5G. The sphere is far smaller than the wavelength, and a value for a range is a mean over photon energy. The dip is the lowest clear local minimum from 390 to 750 nm, and its place is only rough.", "r²SCAN puts the filled d bands of Cu too high, so any transitions from them begin too low, in a true metal by some tenths of an eV.", "The lowest plasmon is taken as the first energy at which ε₁ rises through zero with an ε₂ under 2, or under 5 if that zero is sharp. The strongest peak of energy loss can lie far higher. Over 8 eV ε₁ often grazes zero, so the plasmon can be many eV wide, and another zero could have counted. Its energy hasn't been tested against measurement."], "values": {"unscreened_plasma_energy_of_free_electrons_eV": 5.61, "lowest_plasmon_eV": 8.99, "interband_onset_eV": null, "reflectance_percent": {"450 nm": 53, "550 nm": 70, "633 nm": 73, "650 nm": 73}, "permittivity_at_633_nm": {"ε1": -14, "ε2": 12}, "dip_in_reflectance": {"wavelength_nm": 420, "reflectance_percent": 41}, "interband_ε2": {"0.5 eV": 72, "0.75 eV": 47, "1 eV": 25, "1.25 eV": 20, "1.5 eV": 19, "2 eV": 11, "3 eV": 8.0, "5 eV": 3.7}, "plasmonic_quality_−ε1/ε2_at_633_nm": 1.2, "colour_CIELAB": {"L*": 87, "a*": -2, "b*": 15, "C*": 15}, "sunlight_absorbed_by_an_opaque_piece_percent": 27, "daylight_through_a_10_nm_film_percent": 38, "absorption_of_a_small_sphere_in_water_um2_per_um3": {"400 to 700 nm": 28, "700 to 1350 nm": 3.8}, "mean_interband_ε2_from_800_to_2500_nm": 33}, "structure": {"cell": {"a": 7.185}, "sites": [["Ca", "4a", 0, 0, 0], ["Mg", "4c", 0.25, 0.25, 0.25], ["Cu", "16e", 0.6239, 0.6239, 0.6239]], "relaxed_in": "r²SCAN", "starting_structure": "a calculated one, made by putting other elements into a structure from the Materials Project or the Crystallography Open Database and relaxing it with the learned potential PET-OMat"}, "ground_state": {"method": "r²SCAN", "program": "dft", "energy_above_hull_meV_per_atom": 0, "magnetic_order": "none"}, "notes_on_the_results": {"notes": ["With the transitions between bands, the lowest plasmon lies at 8.99 eV, where the mean ε₁ rises through zero and ε₂, with the free electrons' part, is 1.2.", "Up to 8 eV, the mean ε₂ of the transitions between bands has local peaks of 9.7 at 3.2 eV and 4.7 at 5.8 eV. It is already over 1 at 0.3 eV, the lowest energy that is looked at, so no onset is given. A clear window, in which it stays under 1 just above the plasmon, is looked for only where the plasmon lies under 5 eV.", "Between 0.5 and 5 eV, a small sphere of it in water absorbs with its most prominent peak at 2.80 eV, where its cross-section for each volume is 51 μm² per μm³ and ε is −3.4 + 5.9i. By 5 eV that cross-section has risen further, to 127. The sphere's plasmon needs ε₁ near −3.5 and a small ε₂."]}, "run_times": {"this_property": ["r²SCAN single point with independent-particle optics (6 atoms, 9×9×9 k-mesh, 83 bands, k·p interpolation between the k-points): 31 s on 4 vCPUs (AMD EPYC)."]}}